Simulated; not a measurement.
{"property": "capture of carriers at a defect's level", "host": "monoclinic HfO₂", "formula": "HfO2", "space_group": "P2_1/c", "defect": "Ca on a site of Hf next to Si on a site of Hf", "symbol": "Ca_Hf–Si_Hf", "level": "(+1/0)", "series": ["Capture at the levels of Ca_Hf–Si_Hf in monoclinic HfO₂", "Capture at the (+1/0) level of Ca_Hf in monoclinic HfO₂, alone and with a neighbouring defect", "Capture at the (+1/0) level of Si_Hf in monoclinic HfO₂, alone and with a neighbouring defect"], "method": "Every value is calculated by DFT, and not measured, in our plane-wave PAW DFT code. Each is under its method's name: the screened hybrid HSE06; DD-r²SCAN, which is r²SCAN with a share of 1/ε∞ = 0.22 of unscreened exact exchange; the middle-range hybrid HISS; or plain r²SCAN, whose gap is too narrow. The cell has 144 sites, on r²SCAN's lattice, with one mean-value k-point and smooth cutoffs centred on 510 eV (HSE06 and HISS) and 540 eV (DD-r²SCAN and r²SCAN). Each charge's start came from a search of many sites, shapes and spins in r²SCAN and HSE06, on an earlier build. HSE06 relaxed those starts. To find two states that a downhill path joins, one charge's structure is then given the other charge and relaxed. Each method relaxed both states at those spins, and followed each along the line through the minima, with closed shells kept unpolarised. Lower electronic states were searched for at both minima's structures, and not at the other points. The points take a looser SCF tolerance than the default, which moved a test's energy by under 0.2 meV. Where the carrier leaves its orbital on the defect, the difference of the two curves is extended as a straight line. Levels have Kumagai and Oba's correction (Phys. Rev. B 89, 195205), and count from that method's own band edges. The ions beyond the cell are added, as a second vibration that a point charge displaces, to the relaxation energies, Huang–Rhys factors, light, barriers and cross-sections. Cross-sections follow Alkauskas, Yan and Van de Walle (Phys. Rev. B 90, 075202), on each method's anharmonic curves. All take HSE06's electron–phonon coupling with the bands within 26 meV of the edge, uncorrected for the cell's charge, and a point charge's Sommerfeld factor at HSE06's harmonic mean mass. That analysis is by our own code. There is no spin–orbit coupling, dispersion term, vibrational entropy or narrowing of the gap by vibrations.", "lab_check": {"result": "This kind missed most of the marks that were set before it was compared with measurements. Only its levels passed. The figures are HSE06's, mostly for Si, Ge and GaN, and no gate oxide or silicon nitride was checked.", "levels": "Passed in HSE06 and DD-r²SCAN, and missed in the other two. 55 of 57 were found, and missed by 0.13 eV on average (10% of the gap), and by up to 0.67. DD-r²SCAN's missed by 0.13, HISS's by 0.18 and r²SCAN's by 0.28. Differences within a host missed by 0.14 eV, which is 90% of their mean size, though those over 0.2 eV had the right sign in 93% of pairs. The only three in oxides (Ga₂O₃ and ZnO) were all about 0.4 eV too shallow (34 to 71% of their depth). HSE06's gaps of GaN and AlN are 8% too narrow, and the other hybrids' 5 to 16% too wide. Oxides' gaps may be further off.", "relaxation_energies": "Missed. 20 were too large by 0.17 eV on average (53% of the measured mean), as an offset and not a factor, and the other hybrids' were larger still. In GaN about 0.07 eV of that comes from how the measured ones are defined. Changes within a host were good to 28%, and those over 0.1 eV had the right sign in 96% of pairs. Ten phonon energies were 37% too low, largely as they leave out the ions beyond the cell.", "light": "Missed. All 16 energies were too low, by 0.45 eV on average (17%; DD-r²SCAN's missed by 12% and HISS's by 11%) and by up to 1.3 in ZnO, though changes over 0.2 eV within a host all had the right sign. Ten widths in GaN were within 11% on average, but their order was unreliable.", "cross_sections": "Missed badly. 30 of 44 got a value. The 16 that release under three times their relaxation energy were off by a median factor of 10, and by up to 10⁵. The other 14 were off by a median factor of about 6,000, and by up to 10¹⁰ or more, nearly all too low, as were all 7 at attractive centres.", "barriers": "Missed. The cross-sections' own had a value for only 11, which missed by 0.02 eV on average, or as much as their size. Of the 16 classical barriers on the curves, 8 were under 0.1 eV, and the rest were 0.12 to 2.3 eV. So a high barrier or a small cross-section here doesn't show that the real capture is slow."}, "known_error": "A random sample, of 69 levels of 25 defects, was repeated in HSE06 in a cell about twice as large, at one k-point. In gaps over 2 eV the levels moved by 0.3% of the gap on average, the relaxation energies by 1.5% of their mean and the barriers by 5% of theirs. In narrower gaps those were 1.3%, 7% and 27%, the last mostly in a few cases. Cross-sections typically moved under twofold, but at worst by over 10⁵ (in Ge). By the later, fuller set of those repeats, about one in nine distances between the minima, and one in seven Huang–Rhys factors, moved by 10% or more. Searching 26 crossings in all coordinates changed their barriers by about 20% of their mean, and lowered 5 by over 0.1 eV. In a small cell, VASP's HSE06 repeated 172 sums of the two relaxation energies to 0.3% of their mean in the wider gaps, and to 0.5% in the narrower. In one more it ended in another electronic state, and was 55% higher. A barrier that rests on an extended curve is rough. Searching 61 defects again, with three times the random moves, found a lower state at 7 of their 183 stable charges (4%).", "definitions": "Q is the mass-weighted distance along the straight line from the higher charge's minimum (x = 0) to the lower's (x = 1). A charge's relaxation energy is its energy at the other's structure above its own minimum. Its phonon energy is from the cell's curvature along Q about that minimum, and its Huang–Rhys factor counts the phonons in its relaxation. A barrier on the curves is the least classical energy at which the two states meet, with the carrier at its band's edge. Tunnelling or a crossing off the line can make a real activation energy far lower, and a repulsive centre's field adds to it. Marcus's is (released − λ)²/4λ, for the mean relaxation energy λ, where the two are within twofold. A capture is inverted if it releases more than the final charge's relaxation energy. Light's energies are vertical ones, between the level and that band's edge. They're given where they lie in the gap and both charges keep the carrier on the defect, and don't show that it glows. A width is at half height, for a Gaussian. It takes one vibration along the line for all those in the cell, and so is narrower than they would give wherever soft and stiff ones both take part. A cross-section is for direct capture by many phonons alone, into one final structure, and is the coefficient over √(3kT/m), with the density-of-states mass. It leaves out capture through excited or hydrogen-like states, other vibrations, Auger capture and light, so a real one can be far larger. The carrier is taken to be in its band, though many oxides trap holes by themselves. A host's atom between the sites, with an empty site beside it, has sometimes just swung aside by about 1 Å, with its bonds whole. A small v is a vacancy.", "notes_with_values_in_HSE06_unless_they_name_another_method": ["In this host HSE06 traps a hole with no defect, about 0.11 eV from its band's edge. So a defect binds one only by as much as its level is deeper than that.", "Some of these results are doubtful; see the notes after them."], "band_gap_eV": {"HSE06": 5.72, "DD-r²SCAN": 6.58, "HISS": 6.58, "r²SCAN": 4.59}, "level_above_valence_band_eV": {"HSE06": 0.58, "DD-r²SCAN": 1.07, "HISS": 1.12, "r²SCAN": -0.06}, "distance_between_the_minima_u½Å": {"HSE06": 3.22, "DD-r²SCAN": 3.3, "HISS": 3.33, "r²SCAN": 2.79}, "longest_move_of_an_atom_Å": {"HSE06": 0.26, "DD-r²SCAN": 0.23, "HISS": 0.22, "r²SCAN": 0.23}, "part_of_each_relaxation_energy_from_ions_beyond_the_cell_eV": 0.28, "states": [{"charge": 1, "net_spin_μB": 1, "structure_in_HSE06": "One O lies between the sites, with 1 O at 1.45 Å, 1 Si at 1.80 Å and 2 Hf at 2.37 to 2.87 Å. One Ca lies on a 7-fold site of Hf, with 6 O at 2.20 to 2.36 Å. One Si lies 0.55 Å from a 7-fold site of Hf, with 5 O at 1.65 to 1.81 Å. A 3-fold site of O is empty, 1.19 Å from the O, 2.05 Å from the Ca and 2.45 Å from the Si.", "relaxation_is_a_rough_one_from_an_extended_curve_in": "HSE06, DD-r²SCAN and r²SCAN", "relaxation_energy_eV": {"HSE06": 1.07, "DD-r²SCAN": 1.28, "HISS": 1.41, "r²SCAN": 0.86}, "phonon_energy_meV": {"HSE06": 28, "DD-r²SCAN": 29, "HISS": 30, "r²SCAN": 22}, "Huang_Rhys_factor": {"HSE06": 31.0, "DD-r²SCAN": 38.0, "HISS": 41.0, "r²SCAN": 30.0}}, {"charge": 0, "net_spin_μB": 0, "structure_in_HSE06": "One O lies between the sites, with 1 O at 1.45 Å, 1 Si at 1.80 Å and 2 Hf at 2.38 to 2.86 Å. One Ca lies on a 7-fold site of Hf, with 6 O at 2.18 to 2.36 Å. One Si lies 0.56 Å from a 7-fold site of Hf, with 5 O at 1.65 to 1.81 Å. A 3-fold site of O is empty, 1.20 Å from the O, 2.03 Å from the Ca and 2.46 Å from the Si.", "relaxation_energy_eV": {"HSE06": 1.42, "DD-r²SCAN": 1.47, "HISS": 1.54, "r²SCAN": 1.11}, "phonon_energy_meV": {"HSE06": 31, "DD-r²SCAN": 31, "HISS": 32, "r²SCAN": 30}, "Huang_Rhys_factor": {"HSE06": 41.0, "DD-r²SCAN": 42.0, "HISS": 43.0, "r²SCAN": 31.0}}], "electron_capture": {"reaction": "Ca_Hf–Si_Hf(+1) + e⁻ → Ca_Hf–Si_Hf(0)", "centre": "attractive", "energy_released_eV": {"HSE06": 5.14, "DD-r²SCAN": 5.51, "HISS": 5.46, "r²SCAN": 4.65}, "barrier_rests_on_an_extended_curve_in": "r²SCAN", "barrier_on_the_curves_eV": {"DD-r²SCAN": "over 2.5", "HISS": "over 2.5"}, "Marcus's_barrier_eV": {"HSE06": "over 2.5", "DD-r²SCAN": "over 2.5", "HISS": "over 2.5", "r²SCAN": "over 2.5"}, "emitted_light_eV": {"HSE06": 3.71, "DD-r²SCAN": 4.03, "HISS": 3.92, "r²SCAN": 3.54}, "its_width_at_0_K_eV": {"HSE06": 0.57, "DD-r²SCAN": 0.57, "HISS": 0.58, "r²SCAN": 0.56}, "doubts_on_the_cross_section": "In HSE06 the capture releases over three times its relaxation energy, where one vibration gives far too little, and other routes usually take over. The coupling along the line is very weak, as it is where symmetry forbids it, so other vibrations, or a band just past the edge, may carry the capture. An attractive centre often captures much faster through its hydrogen-like states.", "direct_multiphonon_cross_section_at_300_K_cm²": {"HSE06": "under 1e-24", "DD-r²SCAN": "under 1e-24", "HISS": "under 1e-24", "r²SCAN": "under 1e-24"}, "in_HSE06": {"coupling_eV_per_u½Å": 0.0036, "coupling_taken_at": "Ca_Hf–Si_Hf(+1)", "Sommerfeld_factor_at_300_K": 10.0}}, "hole_capture": {"reaction": "Ca_Hf–Si_Hf(0) + h⁺ → Ca_Hf–Si_Hf(+1)", "centre": "neutral", "energy_released_eV": {"HSE06": 0.58, "DD-r²SCAN": 1.07, "HISS": 1.12, "r²SCAN": -0.06}, "barrier_rests_on_an_extended_curve_in": "HSE06, DD-r²SCAN and r²SCAN", "barrier_on_the_curves_eV": {"HSE06": 0.08, "DD-r²SCAN": 0.01, "HISS": 0.02}, "Marcus's_barrier_eV": {"HSE06": 0.09, "DD-r²SCAN": 0.02, "HISS": 0.02, "r²SCAN": 0.28}, "absorbed_light_that_frees_the_carrier_eV": {"HSE06": 2.0, "DD-r²SCAN": 2.55, "HISS": 2.66, "r²SCAN": 1.05}, "doubts_on_the_cross_section": "A value over 1.4e-14 cm² passes what s-wave scattering allows at 300 K, so it only shows that the capture is very fast.", "direct_multiphonon_cross_section_at_300_K_cm²": {"HSE06": 4.2e-15, "DD-r²SCAN": 3.9e-14, "HISS": 2.9e-14, "r²SCAN": 1.9e-18}, "its_range_among_the_hybrids_in_decades": 1.0, "in_HSE06": {"coupling_eV_per_u½Å": 0.039, "coupling_taken_at": "Ca_Hf–Si_Hf(+1)", "Sommerfeld_factor_at_300_K": 1.0, "coefficient_at_300_K_cm³_per_s": 2.8e-08, "cross_section_cm²": {"150 K": 2.8e-15, "450 K": 5.4e-15}, "its_activation_energy_near_300_K_eV": 0.02}}, "agreement_between_methods": {"the_level_lies": {"in the gap's lower half": "HSE06, DD-r²SCAN and HISS", "outside the gap": "r²SCAN"}, "the_lower_barrier_on_the_curves_is": {"the hole's": "HSE06, DD-r²SCAN, HISS and r²SCAN"}, "the_electron's_capture_is": {"inverted": "HSE06, DD-r²SCAN, HISS and r²SCAN"}, "the_hole's_capture_is": {"not inverted": "HSE06, DD-r²SCAN, HISS and r²SCAN"}, "range_of_λ_among_the_hybrids_as_percent_of_its_mean": 17}, "atoms_in_HSE06": {"orbital_that_takes_the_carrier": "By Löwdin's projections at x = 0.5 and one k-point, which can make like atoms differ, it has 63% on O8 (mostly p) and 11% on O12 (mostly p), and 6% on the half of the atoms that is furthest from the defect.", "columns": "atom | place at x = 0, in Å from the defect's middle | move to x = 1, in Å | moments at x = 0 and 1, in μB | Bader charges likewise", "nearest_atoms": ["O1 | 0.99 -0.11 0.35 | 0.00 -0.01 0.00 | 0.00 0.00 | -0.83 -0.83", "Ca1 | -1.88 1.34 0.01 | 0.06 0.06 -0.02 | 0.01 0.00 | 1.60 1.60", "Si1 | 0.97 -1.62 -0.64 | 0.01 0.00 0.00 | 0.00 0.00 | 3.29 3.29", "O2 | 2.15 0.00 1.21 | 0.01 -0.01 -0.01 | 0.00 0.00 | -0.76 -0.77", "O3 | -0.56 -2.23 -0.64 | 0.01 0.00 0.00 | 0.00 0.00 | -1.54 -1.54", "O4 | 2.04 -2.57 -1.59 | 0.00 -0.01 0.00 | 0.00 0.00 | -1.55 -1.55", "O5 | 0.45 -0.58 -2.01 | 0.00 0.00 -0.01 | 0.00 0.00 | -1.49 -1.49", "O6 | 1.69 -2.46 0.80 | 0.00 -0.01 0.00 | 0.00 0.00 | -1.51 -1.51", "O7 | -2.52 -0.14 -1.48 | 0.02 0.02 0.00 | 0.00 0.00 | -1.40 -1.41", "O8 | -0.45 2.86 -0.84 | -0.14 0.19 0.09 | 0.75 0.00 | -0.86 -1.35", "O9 | -0.95 2.19 1.87 | -0.05 -0.08 0.11 | 0.03 0.00 | -1.35 -1.35", "O10 | -2.99 -0.19 1.26 | 0.02 0.01 -0.01 | 0.00 0.00 | -1.40 -1.40", "Hf1 | 0.65 1.15 2.32 | 0.00 -0.01 0.01 | 0.00 0.00 | 2.74 2.73", "O11 | -3.46 2.63 1.08 | 0.00 0.01 0.00 | 0.00 0.00 | -1.41 -1.40", "Hf2 | -1.42 3.66 -2.64 | 0.06 -0.06 0.07 | 0.00 0.00 | 2.77 2.77", "O12 | -0.20 2.08 -3.17 | 0.00 -0.03 -0.09 | 0.12 0.00 | -1.31 -1.37", "Hf3 | 1.20 4.12 -0.43 | -0.13 -0.06 -0.01 | 0.01 0.00 | 2.76 2.75", "O13 | -2.05 5.14 -4.03 | 0.01 -0.01 0.01 | 0.00 0.00 | -1.41 -1.42", "O14 | -0.12 5.47 0.32 | 0.05 0.13 -0.03 | 0.03 0.00 | -1.35 -1.36", "Hf4 | -0.94 1.44 -5.18 | 0.01 0.01 0.00 | 0.01 0.00 | 2.78 2.77", "O15 | 2.24 5.12 1.21 | -0.01 -0.02 0.01 | 0.00 0.00 | -1.41 -1.41", "O16 | 2.68 5.21 -1.41 | -0.01 -0.01 -0.01 | 0.00 0.00 | -1.40 -1.41"]}, "curves_in_HSE06": {"columns": "x | Q in u½Å | the cell's energy in eV above its own minimum, of Ca_Hf–Si_Hf(+1) | of Ca_Hf–Si_Hf(0). Brackets mark a point that the curve leaves out, as one charge's electrons are changing their state there or before it, and a dash one that wasn't obtained.", "points": ["-1.58 | -5.08 | 2.598 | 7.113", "-1.16 | -3.73 | 1.400 | 5.092", "-0.76 | -2.46 | 0.604 | 3.453", "-0.38 | -1.23 | 0.150 | 2.152", "0.00 | 0.00 | 0.000 | 1.139", "0.25 | 0.81 | 0.061 | 0.645", "0.50 | 1.61 | 0.232 | 0.288", "0.75 | 2.42 | 0.474 | 0.072", "1.00 | 3.22 | (0.614) | 0.000", "1.35 | 4.34 | (0.749) | 0.141", "1.72 | 5.53 | (1.179) | 0.600", "2.10 | 6.75 | (1.943) | 1.398", "2.50 | 8.04 | (3.104) | 2.595"]}, "host_crystal": {"primitive_cell_Å": ["5.1136 0.0000 -0.0068", "0.0000 5.1816 0.0000", "-0.8647 0.0000 5.2237"], "supercell_matrix": [[-1, 2, -1], [1, 2, 1], [2, -1, -1]], "nearest_image_Å": 12.4, "means_over_directions_in_r²SCAN": {"optical_permittivity": 4.55, "static_permittivity": 17.6, "mean_longitudinal_optical_phonon_meV": 83}, "masses_of_one_band_and_valley_in_HSE06": {"electron": {"density_of_states": 1.6, "harmonic_mean": 1.3}, "hole": {"density_of_states": 3.1, "harmonic_mean": 2.7}}}, "notes_on_the_results": {"notes_with_values_in_HSE06_unless_they_name_another_method": ["In r²SCAN the level lies outside the gap, so one of the two charges would give up its carrier to a band."]}, "run_times": ["HSE06 relaxation and search for lower electronic states in our DFT code, 3 runs (144 atoms): 30 to 39 s each on one H100.", "HSE06 in our DFT code: both charges' relaxations, the points of both curves, and the searches for lower electronic states (144 atoms): 278 s on one H100.", "HSE06 relaxation of the perfect supercell, and band edges in the primitive cell, in our DFT code (144 atoms): 19 s on one H200.", "HSE06 electron–phonon couplings with the band edges in our DFT code (144 atoms): 138 s on one H100.", "DD-r²SCAN in our DFT code: both charges' relaxations, the points of both curves, and the searches for lower electronic states (144 atoms): 350 s on one H100.", "DD-r²SCAN relaxation of the perfect supercell, and band edges in the primitive cell, in our DFT code (144 atoms): 17 s on one H200.", "HISS in our DFT code: both charges' relaxations, the points of both curves, and the searches for lower electronic states (144 atoms): 295 s on one H100.", "HISS relaxation of the perfect supercell, and band edges in the primitive cell, in our DFT code (144 atoms): 49 s on one H200.", "r²SCAN in our DFT code: both charges' relaxations, the points of both curves, and the searches for lower electronic states (144 atoms): 1,514 s on 32 vCPUs (AMD EPYC 9755).", "r²SCAN relaxation of the perfect supercell, and band edges in the primitive cell, in our DFT code (144 atoms): 20 s on 32 vCPUs (AMD EPYC)."]}